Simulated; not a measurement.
{"formula": "In2Se3", "space_group": "P6_1", "property": "surface energy and band edges", "of": {"face": "(1 0 -1 1)", "terminations": ["half a plane of Se, with Se at 0.35 Å beneath it as cut", "half a plane of Se, with Se at 0.62 Å beneath it as cut"]}, "method": {"name": "r²SCAN+rVV10 on a slab", "program": "dft"}, "notes": ["The cut leaves half of one plane on each side, and a face that ends in a whole plane can have very different values.", "The cut breaks 4.8 In–Se (2.58 to 2.65 Å) bonds per nm², for the two new faces together.", "The slab's two sides differ, so its energy and stress are their means, and any pair of numbers is in the order of the terminations.", "The slab is bare and stoichiometric. A learned potential (PET-OMat) chose its cut.", "The remaining notes are on the crystal's structure and ground state.", "The gap in r²SCAN+rVV10 is typically 20 to 30% too narrow, by our tests."], "caution": "Some of these results are doubtful; see the notes after them.", "values": {"mean_surface_energy_J_per_m2": null, "ionisation_energy_eV": null, "electron_affinity_eV": null}, "structure": {"cell": {"a": 7.192, "c": 19.346}, "sites": [["In", "6a", 0.0096, 0.3109, 0], ["In", "6a", 0.0167, 0.6717, 0.1389], ["Se", "6a", 0.0305, 0.6643, 0.3514], ["Se", "6a", 0.0418, 0.6946, 0.0029], ["Se", "6a", 0.0748, 0.346, 0.1462]], "relaxed_in": "r²SCAN+rVV10", "starting_structure": "a measured one from the Crystallography Open Database", "slab": {"atoms": 90, "thickness_A": 17.8, "surface_cell": {"a": 7.19, "b": 20.64, "gamma": 80.0}}}, "ground_state": {"method": "r²SCAN+rVV10", "program": "dft", "energy_above_hull_meV_per_atom": 0, "magnetic_order": "none"}, "notes_on_the_results": {"notes": ["As cut, the slab has an electric field inside, from a polar cut or from charge that passes between its sides, and it wasn't relaxed. Another termination of this face needn't have one. Such a field tilts a slab's levels, and makes its energy depend on its thickness. So its figures are unreliable, and none is given as a value."], "on_the_method": {"known_error": "None applies, since it gives no value."}}, "run_times": {"this_property": ["The learned potential PET-OMat, first guess at the structure, which DFT may not use (30 atoms): 12 s on 4 vCPUs (Intel Xeon).", "The learned potential PET-OMat, screening and relaxations of candidate slabs, 5 runs: from 2.0 min (at most 128 atoms, 1 face) to 5.6 min (at most 182 atoms, 1 face) on 16 vCPUs, summing to 19 min.", "r²SCAN+rVV10 single point, 24 runs: from 23 s (30 atoms, 28 k-points) to 6.8 min (180 atoms, 4 k-points, cell with vacuum) on 16 vCPUs (AMD EPYC), summing to 51 min.", "r²SCAN+rVV10 single point, 3 runs (30 atoms): from 31 s (18 k-points) to 48 s (24 k-points) on 4 vCPUs (AMD EPYC), summing to 2.0 min.", "r²SCAN+rVV10 single point (180 atoms, 12 k-points, cell with vacuum): 30 min on 32 vCPUs (Intel Xeon).", "r²SCAN+rVV10 relaxation in a fixed cell, 8 runs (cell with vacuum): from 63 s (60 atoms, 3 k-points, 7 steps) to 6.4 min (180 atoms, 2 k-points, 9 steps) on 16 vCPUs (AMD EPYC), summing to 24 min.", "r²SCAN+rVV10 single point with band energies, 4 runs: from 13 s (30 atoms, 32 k-points, bands at 1 k-point) to 9.5 min (150 atoms, 4 k-points, bands at 9 k-points, cell with vacuum) on 16 vCPUs (AMD EPYC), summing to 18 min.", "r²SCAN+rVV10 single point with band energies (180 atoms, 4 k-points, bands at 10 k-points, cell with vacuum): 8.8 min on 32 vCPUs (AMD EPYC).", "r²SCAN+rVV10 single point with band energies (30 atoms, 18 k-points, bands at 1 k-point): 32 s on 4 vCPUs (AMD EPYC).", "HSE06 single point (30 atoms, 18 k-points): 49 s on 32 vCPUs (AMD EPYC).", "HSE06 single point, 3 runs (cell with vacuum): from 14 min (60 atoms, 2 k-points) to 73 min (60 atoms, 3 k-points) on 32 vCPUs, summing to 1.8 h.", "HSE06 single point, out of memory (120 atoms, 2 k-points, cell with vacuum): 11 s on 16 vCPUs (AMD EPYC).", "Together these used 108 vCPU-hours.", "These runs were for 6 cuts of its faces together."]}}